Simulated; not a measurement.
{"formula": "Y6Te3Se2", "space_group": "R-3m", "property": "relaxed structure and formation energy", "method": {"name": "r²SCAN+rVV10", "program": "dft", "known_error": "On compounds with a large volume per atom in our tests, it missed measured formation enthalpies by 0.06 eV per atom and volumes by 1.7% on average. Its competing phases and elements may have used any of our builds. Put on one zero, their energies agreed within 0.13 meV per atom in nine of ten, but about one magnetic run in fifty ended in another state."}, "notes": ["A learned potential took the relaxation's first steps, and DFT finished it. No distortion of lower symmetry was looked for, except any that an order of spins or orbitals brings, so the crystal may be unstable against one.", "The values with spin–orbit coupling rest on a further run, with no atom moved and the spins started along c. All the others leave it out.", "The hull is built from a list of measured and predicted phases of these elements, in the same method. Most of those were relaxed by a learned potential and then loosely by DFT, which in a few left the potential's cell as it was.", "In our tests the cohesive energies of 22 transition metals missed by 0.4 eV per atom on average, and a compound carries its elements' errors in proportion.", "The states at the Fermi level are averaged over about 0.1 eV.", "A label such as Y1 counts that element's sites, in the structure's order.", "The formation energy is relative to hcp Y (ferromagnetic in r²SCAN+rVV10, unlike the real metal; the moments lower that metal by about 40 meV per Y atom), trigonal Te and trigonal Se.", "Our list of phases has no other structure of this formula, so none was compared."], "caution": "Some of these results are doubtful; see the notes after them.", "structure": {"cell": {"a": 4.128, "c": 62.264}, "sites": [["Y", "6c", 0, 0, 0.093], ["Y", "6c", 0, 0, 0.1893], ["Y", "6c", 0, 0, 0.3628], ["Te", "3a", 0, 0, 0], ["Te", "6c", 0, 0, 0.2722], ["Se", "6c", 0, 0, 0.4512]], "relaxed_in": "r²SCAN+rVV10", "before_relaxation": {"source": "a calculated one from the Alexandria database", "space_group": "R-3m", "cell": {"a": 4.142, "c": 62.854}, "sites": [["Y", "6c", 0, 0, 0.0931], ["Y", "6c", 0, 0, 0.1891], ["Y", "6c", 0, 0, 0.3628], ["Te", "3a", 0, 0, 0], ["Te", "6c", 0, 0, 0.2721], ["Se", "6c", 0, 0, 0.4514]]}}, "values": {"formation_energy_eV_per_atom": -1.563, "energy_above_hull_meV_per_atom": 75, "cohesive_energy_eV_per_atom": 5.11, "band_gap_eV": 0.0, "states_at_fermi_level_per_eV_per_atom": 0.42, "unenhanced_sommerfeld_coefficient_mJ_per_K2_per_mol_of_atoms": 0.99, "density_g_per_cm3": 5.82, "volume_Å3_per_atom": 27.84, "magnetic_order": "ferromagnetic", "kind_of_order_is_decided_in_this_method": false, "net_moment_μB_per_formula_unit": 0.31, "formation_energy_with_spin_orbit_eV_per_atom": -1.557, "band_gap_with_spin_orbit_eV": 0.0, "dimensions_of_bonding": 3, "is_polar": false, "nearest_neighbours_Å": {"Y–Se": 2.84, "Y–Te": 3.01}, "neighbours": {"Y1": "3 Se at 2.84 Å and 3 Te at 3.10 Å [YSe₃Te₃ octahedron, angles 83 to 93°]", "Y2": "3 Se at 2.89 Å and 3 Y at 3.69 Å", "Y3": "6 Te (3 at 3.01 and 3 at 3.10 Å) [YTe₆ octahedron, angles 84 to 95°]", "Te1": "6 Y at 3.01 Å", "Te2": "6 Y at 3.10 Å", "Se": "6 Y (3 at 2.84 and 3 at 2.89 Å)"}, "lowest_mixture_of_other_formulas": [{"formula": "Y2TeSe", "space_group": "P6_3/mmc", "share_of_atoms": 0.727, "formation_energy_eV_per_atom": -1.85, "structure_is_by_analogy": true}, {"formula": "Y8Te3", "space_group": "C2/m", "share_of_atoms": 0.143, "formation_energy_eV_per_atom": -0.882, "structure_is_from": "the Materials Project"}, {"formula": "Y3Te2", "space_group": "Pnma", "share_of_atoms": 0.13, "formation_energy_eV_per_atom": -1.281, "structure_is_from": "Alexandria"}], "energy_above_that_mixture_meV_per_atom": 75}, "notes_on_the_results": {"notes": ["Through its 3 Te and 3 Se, Y1 shares edges with 12 Y, and corners with 6 Y (Y–Se/Te–Y 179 to 180°). Through its 3 Se, Y2 shares edges with 3 Y, and corners with 9 Y (Y–Se–Y 91 to 179°). Through its 6 Te, Y3 shares edges with 12 Y, and corners with 6 Y (Y–Te–Y 180°).", "The magnetic order is undecided, since the lowest states are too close to rank with confidence. DFT often gives a metal weak moments that the real one lacks, so this one's may not be real.", "Its states at the Fermi level have no value with spin–orbit coupling, since the ground state and the further runs with it and without it don't all have the same net moment, which may or may not be the coupling's doing."]}, "run_times": {"relaxation_and_ground_state": ["The learned potential PET-MAD, first guess at the structure, which DFT may not use (11 atoms): 20 s on 4 vCPUs (AMD EPYC).", "r²SCAN+rVV10 single point, 2 runs (11 atoms): 8 s (169 k-points, light settings) and 18 s (49 k-points, spin-polarised) on 4 vCPUs (AMD EPYC).", "r²SCAN+rVV10 single point, 10 runs: from 7 s (11 atoms, 361 k-points) to 55 s (22 atoms, 98 k-points, spin-polarised, light settings) on 16 vCPUs, summing to 3.5 min.", "r²SCAN+rVV10 relaxation (11 atoms, 169 k-points, spin-polarised, 5 steps): 18 s on 16 vCPUs (Intel Xeon).", "r²SCAN+rVV10 single point with band energies (11 atoms, 361 k-points, bands at 111 k-points, spin-polarised): 51 s on 16 vCPUs (Intel Xeon).", "r²SCAN+rVV10 single point with density of states (11 atoms, 64 k-points, 512-point k-mesh for the density of states, spin-polarised): 17 s on 16 vCPUs (AMD EPYC).", "r²SCAN+rVV10+SOC single point with density of states (11 atoms, 64 k-points, 512-point k-mesh for the density of states): 50 s on 16 vCPUs (Intel Xeon).", "Together these used 95 vCPU-minutes."]}}